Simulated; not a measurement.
{"formula": "MgCo", "space_group": "Fd-3m", "property": "electric field gradients and quadrupole couplings", "method": {"name": "r²SCAN", "program": "dft", "known_error": "In our tests on 74 crystals, none a known magnet or with a U, 83 quadrupole couplings lay typically 10% from the measured ones, but small ones can be far off, and in four salts with nearly degenerate d orbitals Fe's Mössbauer splittings were mostly 1.6 to 3 times too large."}, "notes": ["The gradients are for atoms at rest. Vzz is the tensor's principal value of largest size. A coupling is the size of eQVzz/h, for the isotope's tabulated quadrupole moment Q (Stone, IAEA, INDC(NDS)-0833, 2021). A site's number counts its element's sites in the structure's order.", "The gradients are those of the magnetic state, whose order, uneven filling of the orbitals or slight distortion can give a site a gradient or an asymmetry that the structure's symmetry forbids. Where it makes a site's atoms differ, the largest is given. An NQR line leaves out the hyperfine field of that order, which would split it.", "The remaining notes are on the crystal's structure and ground state.", "r²SCAN puts the magnetic metals Cr, Fe and Co too low in energy beside many of their compounds, so one that has been made can seem unstable, most of all where that element is among its competing phases.", "r²SCAN can give a metal moments that are too large, or that the real one lacks, and can choose the wrong order."], "caution": "Some of these results are doubtful; see the notes after them.", "structure": {"origin_choice": 2, "cell": {"a": 11.351}, "sites": [["Mg", "48f", 0.4256, 0.125, 0.125], ["Co", "16c", 0, 0, 0], ["Co", "32e", 0.2016, 0.2016, 0.2016]], "relaxed_in": "r²SCAN", "starting_structure": "a calculated one from the Materials Project"}, "values": {"sites": {"Mg": {"Vzz_1e21_V_per_m2": 1.25, "asymmetry": 1.0, "isotope": "25Mg", "quadrupole_coupling_size_MHz": 6.03, "highest_NQR_line_MHz": 1.6}, "Co1": {"Vzz_1e21_V_per_m2": -1.52, "asymmetry": 0.0, "Vzz_axis": "along ⟨111⟩", "isotope": "59Co", "quadrupole_coupling_size_MHz": 15.4, "highest_NQR_line_MHz": 3.3}, "Co2": {"Vzz_1e21_V_per_m2": -2.59, "asymmetry": 0.0, "Vzz_axis": "along ⟨111⟩", "isotope": "59Co", "quadrupole_coupling_size_MHz": 26.3, "highest_NQR_line_MHz": 5.63}}}, "ground_state": {"method": "r²SCAN", "program": "dft", "energy_above_hull_meV_per_atom": 42, "magnetic_order": "ferromagnetic"}, "notes_on_the_results": {"notes": ["By Löwdin's projections, Co1's d orbitals hold 7.80 electrons, and dxy + dx²−y² − (dxz + dyz)/2 − dz² is +0.14, with z along the axis of Vzz; Co2's d orbitals hold 7.94 electrons, and dxy + dx²−y² − (dxz + dyz)/2 − dz² is −0.07, with z along the axis of Vzz. These counts move charge from anions to cations, so they compare only between sites with like neighbours, and to about 0.03 electron. A positive imbalance makes Vzz more positive, but uneven p orbitals, which aren't counted, often outweigh it.", "At Mg, a coarser mesh of k-points may change the gradient by up to a quarter, or by 0.04 × 10²¹ V/m² where it is small.", "Where the asymmetry is near 1, Vzz's sign and axis say little."]}, "run_times": {"this_property": ["r²SCAN single point with electric field gradients, 2 runs (24 atoms, spin-polarised): 42 s (6×6×6 k-mesh) and 47 s (8×8×8 k-mesh) on 16 vCPUs (AMD EPYC).", "r²SCAN single point (24 atoms, 6×6×6 k-mesh, spin-polarised): 55 s on 16 vCPUs (AMD EPYC).", "Together these used 38 vCPU-minutes."]}}